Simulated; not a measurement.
{"material": "RuAl on BAs(110)", "family": "semiconductors under one contact", "design": {"semiconductor": "BAs", "face": "(110)", "contact": "RuAl"}, "name": "RuAl on BAs(110)", "semiconductor": "BAs", "semiconductor_face": "(110)", "contact": "RuAl", "contact_structure": "CsCl type", "contact_space_group": "Pm-3m", "spin": "none, so any magnetic order is left out", "terminating_element": null, "segregated_element": null, "method": "Periodic cells of alternating semiconductor and contact, each with two interfaces and its own orientation of the contact, which takes the strain. The learned potential PET-MAD chose each cell's endings and arrangement. Our DFT code then relaxed all but the semiconductor's middle in r²SCAN (PAW, 480 eV). A barrier joins r²SCAN's Fermi level to the bulk's HSE06 band edges through the electrostatic potential in that middle, with spin–orbit coupling in the valence edge. It and the interface energy are means of the cell's two interfaces. The interface energy is against the bulk semiconductor and the strained contact, whose strain energy is the learned potential's, at the chemical potentials given, which are in the middle of any range that is left free, and against the pure element for any added atoms. That with no reservoir has each cell at the potentials that favour it least, of those that the two crystals allow. A relaxation has settled once its forces are under 0.12 eV/Å and the next step promises under 0.03 eV, or once they are under 0.35 eV/Å and two steps have gained under 0.03 eV.", "check_against_measurements": {"summary": "The calculated electron barriers were compared with 84 published values, for cleanly laid metals and a few silicides on 16 semiconductors, and their difference between two semiconductors under one contact was 0.42 eV off (root mean square), or 0.38 eV without two partly finished cases. Diamond, SiC, GaN and ZnO were then set aside, as their barriers had been 0.6 to 1.2 eV off in separate checks of changing the contact, and on the other eleven it was 0.30 eV off, against 0.58 eV for predicting none, with barriers that were 0.16 eV too low on average, and nearly 0.4 eV on ZnS, ZnTe and CdTe. The difference between two contacts on one III–V crystal was worse than predicting none, and so was that between two nitrides or other such compounds on Si or Ge. On Ge, counting a later comparison, six of the seven contacts that were calculated under 0.35 eV measure 0.49 to 0.60. The ordered alloys, InAs, GaSb, AlSb, AlP, BP, BAs, BeTe, CdSe, the polar faces of CdS, compound contacts on any of these but Si and Ge, hole barriers, interface energies and the effect of changing the face are unchecked.", "properties": {"electron barrier": {"bar": "missed, with an error in a change of 0.42 eV, against a bar of 0.40 and 1.50 for predicting no change, once two partly finished cases are counted", "least_change_taken_as_resolved": "0.45 eV"}}, "failed": {"a barrier's change between two contacts on one III–V crystal": "an error in a change of 0.22 eV, against a bar of 0.40 and 0.17 for predicting no change", "a barrier's change between two nitrides or other such compounds on Si or Ge": "an error in a change of 0.36 eV, against a bar of 0.40 and 0.26 for predicting no change"}}, "notes": ["with one cell, the barrier is that of the arrangement found, and another search could give a different one", "arsenic's chemical potential is against its layers as r²SCAN relaxed them, which lie much further apart than in grey arsenic", "every interface is clean and at 0 K; the search lets the outer 3 to 4 Å of each crystal mix, which for a reactive metal can take up most or all of the contact, as that may be only 11 Å thick", "the search is short and can miss the lowest arrangement, and the barriers have no image lowering or band bending", "the k-mesh is shifted to leave out the zone's centre, so states at a band's very edge aren't sampled; a negative barrier means that the Fermi level lies in the band, and its size is rough", "VASP supplied the band edges' small steps from the k-mesh to the true extrema, and the spin–orbit shift"], "electron_barrier_eV": 1.18, "hole_barrier_eV": 0.58, "hse06_band_gap_eV": 1.76, "interface_energy_J_per_m2": 1.42, "interface_energy_with_no_reservoir_J_per_m2": 1.42, "values_are": "means over the cells", "cells_without_a_result": 0, "barrier_standard_error_eV": 0.14, "barrier_standard_error_is": "from the 0.14 eV by which such a contact's cells usually scatter", "chemical_potentials_against_the_elements_eV": {"B": -0.1, "As": -0.1, "Ru": -0.71, "Al": -0.71}, "cells": [{"contact_face": "(110)", "contact_strains_percent": [-1.7, -1.7], "area_angstrom2": 48.6, "formula": "Al28As42B42Ru28", "electron_barrier_eV": 1.18, "hole_barrier_eV": 0.58, "interface_energy_J_per_m2": 1.42, "k_mesh": [4, 4, 1], "largest_force_eV_per_angstrom": 0.088, "relaxation_settled": true, "thickest_mixed_layer_angstrom": 0.0, "contact_atoms": 56, "contact_atoms_over_3.6_angstrom_from_the_semiconductors": 40, "structure_from_the_learned_potential": {"lattice_angstrom": [[3.384, 4.786, 0.0], [-6.769, 4.786, 0.0], [3.382, -2.412, 38.803]], "species": ["Al", "Al", "Al", "Ru", "Ru", "Ru", "Al", "Ru", "Al", "Al", "Al", "Al", "Ru", "Ru", "Ru", "Ru", "B", "B", "As", "As", "B", "As", "As", "As", "As", "B", "B", "B", "B", "B", "As", "B", "As", "As", "As", "As", "As", "B", "B", "B", "B", "As", "B", "As", "B", "As", "B", "As", "B", "As", "B", "As", "B", "As", "B", "As", "B", "As", "B", "As", "B", "As", "B", "As", "B", "As", "B", "As", "B", "As", "B", "As", "B", "As", "B", "As", "B", "As", "B", "As", "B", "As", "As", "B", "As", "As", "B", "B", "B", "B", "B", "As", "As", "As", "As", "B", "As", "As", "B", "B", "Ru", "Ru", "Ru", "Ru", "Al", "Al", "Al", "Al", "Ru", "Al", "Ru", "Ru", "Ru", "Al", "Al", "Al", "Ru", "Al", "Ru", "Al", "Ru", "Al", "Ru", "Al", "Ru", "Al", "Ru", "Al", "Ru", "Al", "Ru", "Al", "Ru", "Al", "Ru", "Al", "Ru", "Al", "Ru", "Al"], "cartesian_positions_angstrom": [[0.901, 6.402, -16.014], [-2.49, 8.789, -15.987], [-0.791, 4.024, -15.985], [-3.333, 3.988, -15.99], [0.061, 1.627, -15.972], [1.735, 4.01, -15.971], [-4.178, 6.396, -15.949], [-1.64, 6.408, -15.942], [2.618, 5.178, -14.045], [-2.529, 5.138, -14.033], [0.929, 2.827, -13.947], [-0.765, 7.648, -13.93], [-1.536, 2.857, -13.656], [-5.043, 5.114, -13.648], [0.041, 5.312, -13.547], [-3.345, 7.577, -13.526], [-0.427, 3.85, -12.242], [-3.325, 9.254, -12.086], [-1.794, 6.225, -11.894], [-1.622, 1.202, -11.874], [-3.359, 4.778, -11.856], [-4.639, 6.41, -11.788], [-0.066, 3.521, -10.201], [-3.355, 3.581, -10.183], [-3.307, 8.495, -10.135], [-1.67, 7.23, -10.096], [-1.721, 2.293, -10.09], [1.728, 2.508, -10.047], [-0.029, 4.764, -8.496], [-3.369, 4.789, -8.474], [-1.687, 5.987, -8.458], [0.03, 0.057, -8.435], [-5.045, 6.014, -8.432], [1.667, 5.937, -8.425], [-0.014, 3.569, -6.787], [-3.38, 3.593, -6.77], [-3.365, 8.393, -6.765], [-1.685, 7.18, -6.767], [-1.708, 2.373, -6.759], [1.709, 2.412, -6.753], [-3.382, 4.788, -5.077], [-1.69, 5.986, -5.077], [0.007, 0.007, -5.072], [-5.07, 5.992, -5.071], [-0.006, 4.778, -5.088], [-1.696, 1.191, -5.07], [-1.692, 7.18, -3.384], [-3.384, 3.59, -3.384], [-5.077, 7.18, -3.384], [-3.384, 8.376, -3.384], [-1.692, 2.393, -3.384], [0.0, 3.59, -3.384], [-3.384, 4.786, -1.692], [-1.692, 5.983, -1.692], [-6.769, 4.786, -1.692], [-5.077, 5.983, -1.692], [0.0, 4.786, -1.692], [-1.692, 1.197, -1.692], [-1.692, 7.18, 0.0], [-3.384, 3.59, 0.0], [1.692, 2.393, 0.0], [-3.384, 8.376, 0.0], [-1.692, 2.393, 0.0], [0.0, 3.59, 0.0], [-3.384, 4.786, 1.692], [-1.692, 5.983, 1.692], [0.0, 0.0, 1.692], [-5.077, 5.983, 1.692], [0.0, 4.786, 1.692], [1.692, 5.983, 1.692], [-1.692, 7.18, 3.384], [-3.384, 3.59, 3.384], [-5.077, 7.18, 3.384], [-3.384, 8.376, 3.384], [-1.692, 2.393, 3.384], [0.0, 3.59, 3.384], [-3.382, 4.784, 5.075], [-1.693, 5.985, 5.081], [0.01, 0.013, 5.064], [-5.066, 5.993, 5.077], [-0.018, 4.77, 5.072], [-1.708, 1.179, 5.092], [-0.033, 3.542, 6.735], [1.714, 2.446, 6.745], [-3.362, 8.403, 6.742], [-3.385, 3.591, 6.766], [-1.684, 7.18, 6.784], [-1.729, 2.367, 6.805], [0.024, 0.112, 8.355], [-0.039, 4.683, 8.4], [-3.37, 4.832, 8.404], [-5.008, 6.097, 8.444], [-1.672, 5.973, 8.494], [1.617, 5.91, 8.509], [-2.958, 8.807, 10.097], [-1.686, 7.173, 10.167], [0.06, 3.592, 10.184], [-3.496, 3.822, 10.201], [-5.022, 6.856, 10.396], [1.256, 6.235, 10.553], [-5.04, 5.173, 11.838], [-1.656, 2.909, 11.86], [-3.353, 7.497, 11.952], [0.154, 5.239, 11.97], [-2.461, 5.243, 12.235], [2.615, 5.211, 12.254], [-0.84, 7.517, 12.338], [0.92, 2.774, 12.351], [-3.336, 4.001, 14.25], [-2.49, 8.776, 14.253], [0.04, 1.603, 14.279], [1.751, 4.006, 14.281], [-1.644, 6.367, 14.297], [0.898, 6.405, 14.29], [-4.187, 6.382, 14.291], [-0.795, 3.995, 14.318], [-1.644, 2.798, 16.427], [-2.498, 5.186, 16.434], [-5.035, 5.19, 16.406], [0.895, 2.803, 16.428], [0.048, 5.197, 16.431], [-0.797, 7.591, 16.42], [-3.338, 7.587, 16.414], [2.583, 5.191, 16.436], [0.048, 1.604, 18.557], [-0.801, 3.996, 18.562], [-3.339, 3.993, 18.552], [-4.184, 6.387, 18.543], [1.737, 3.993, 18.559], [0.893, 6.387, 18.566], [-1.644, 6.39, 18.554], [-2.493, 8.782, 18.548], [-5.029, 5.194, 20.679], [0.895, 2.803, 20.69], [-1.646, 2.798, 20.696], [-2.494, 5.188, 20.674], [-3.336, 7.581, 20.684], [2.578, 5.184, 20.676], [0.041, 5.188, 20.705], [-0.797, 7.587, 20.682]]}, "structure_relaxed_in_r2scan": {"lattice_angstrom": [[3.384, 4.786, 0.0], [-6.769, 4.786, 0.0], [3.39, -2.409, 38.806]], "species": ["Al", "Al", "Al", "Ru", "Ru", "Ru", "Al", "Ru", "Al", "Al", "Al", "Al", "Ru", "Ru", "Ru", "Ru", "B", "B", "As", "As", "B", "As", "As", "As", "As", "B", "B", "B", "B", "B", "As", "B", "As", "As", "As", "As", "As", "B", "B", "B", "B", "As", "B", "As", "B", "As", "B", "As", "B", "As", "B", "As", "B", "As", "B", "As", "B", "As", "B", "As", "B", "As", "B", "As", "B", "As", "B", "As", "B", "As", "B", "As", "B", "As", "B", "As", "B", "As", "B", "As", "B", "As", "As", "B", "As", "As", "B", "B", "B", "B", "B", "As", "As", "As", "As", "B", "As", "As", "B", "B", "Ru", "Ru", "Ru", "Ru", "Al", "Al", "Al", "Al", "Ru", "Al", "Ru", "Ru", "Ru", "Al", "Al", "Al", "Ru", "Al", "Ru", "Al", "Ru", "Al", "Ru", "Al", "Ru", "Al", "Ru", "Al", "Ru", "Al", "Ru", "Al", "Ru", "Al", "Ru", "Al", "Ru", "Al", "Ru", "Al"], "cartesian_positions_angstrom": [[0.889, 6.405, -16.007], [-2.499, 8.795, -15.989], [-0.803, 4.026, -15.968], [-3.342, 3.987, -16.011], [0.049, 1.632, -15.983], [1.724, 4.01, -15.972], [-4.194, 6.396, -15.937], [-1.652, 6.41, -15.956], [2.601, 5.194, -14.061], [-2.552, 5.153, -14.071], [0.894, 2.835, -13.962], [-0.807, 7.651, -13.986], [-1.577, 2.9, -13.598], [-5.069, 5.118, -13.638], [0.036, 5.343, -13.526], [-3.366, 7.579, -13.532], [-0.405, 3.886, -12.217], [-3.322, 9.267, -12.108], [-1.794, 6.223, -11.905], [-1.624, 1.194, -11.861], [-3.327, 4.758, -11.861], [-4.628, 6.385, -11.788], [-0.062, 3.506, -10.182], [-3.349, 3.578, -10.165], [-3.299, 8.485, -10.141], [-1.665, 7.223, -10.095], [-1.725, 2.288, -10.077], [1.738, 2.5, -10.044], [-0.026, 4.759, -8.479], [-3.365, 4.784, -8.467], [-1.68, 5.985, -8.458], [0.033, 0.048, -8.432], [-5.038, 6.012, -8.432], [1.672, 5.934, -8.416], [-0.01, 3.568, -6.78], [-3.378, 3.592, -6.767], [-3.363, 8.39, -6.763], [-1.684, 7.179, -6.763], [-1.705, 2.372, -6.752], [1.711, 2.407, -6.751], [-3.382, 4.787, -5.075], [-1.688, 5.984, -5.075], [0.007, 0.004, -5.071], [-5.069, 5.99, -5.069], [-0.004, 4.777, -5.083], [-1.695, 1.19, -5.066], [-1.692, 7.18, -3.384], [-3.384, 3.59, -3.384], [-5.077, 7.18, -3.384], [-3.384, 8.376, -3.384], [-1.692, 2.393, -3.384], [0.0, 3.59, -3.384], [-3.384, 4.786, -1.692], [-1.692, 5.983, -1.692], [-6.769, 4.786, -1.692], [-5.077, 5.983, -1.692], [0.0, 4.786, -1.692], [-1.692, 1.197, -1.692], [-1.692, 7.18, 0.0], [-3.384, 3.59, 0.0], [1.692, 2.393, 0.0], [-3.384, 8.376, 0.0], [-1.692, 2.393, 0.0], [0.0, 3.59, 0.0], [-3.384, 4.786, 1.692], [-1.692, 5.983, 1.692], [0.0, 0.0, 1.692], [-5.077, 5.983, 1.692], [0.0, 4.786, 1.692], [1.692, 5.983, 1.692], [-1.692, 7.18, 3.384], [-3.384, 3.59, 3.384], [-5.077, 7.18, 3.384], [-3.384, 8.376, 3.384], [-1.692, 2.393, 3.384], [0.0, 3.59, 3.384], [-3.379, 4.784, 5.073], [-1.689, 5.986, 5.078], [0.013, 0.013, 5.062], [-5.06, 5.993, 5.075], [-0.014, 4.77, 5.066], [-1.704, 1.18, 5.086], [-0.023, 3.54, 6.727], [1.721, 2.439, 6.744], [-3.35, 8.403, 6.742], [-3.376, 3.59, 6.768], [-1.677, 7.176, 6.778], [-1.721, 2.366, 6.788], [0.038, 0.105, 8.355], [-0.036, 4.678, 8.389], [-3.36, 4.826, 8.405], [-4.995, 6.086, 8.45], [-1.661, 5.968, 8.475], [1.625, 5.898, 8.491], [-2.943, 8.776, 10.097], [-1.646, 7.154, 10.166], [0.066, 3.581, 10.172], [-3.488, 3.823, 10.214], [-5.016, 6.866, 10.418], [1.282, 6.27, 10.528], [-5.058, 5.177, 11.841], [-1.657, 2.94, 11.837], [-3.376, 7.501, 11.946], [0.119, 5.279, 11.912], [-2.498, 5.248, 12.292], [2.587, 5.218, 12.271], [-0.86, 7.534, 12.376], [0.909, 2.79, 12.37], [-3.344, 4.005, 14.263], [-2.5, 8.778, 14.243], [0.033, 1.605, 14.281], [1.743, 4.013, 14.293], [-1.647, 6.368, 14.319], [0.891, 6.408, 14.276], [-4.19, 6.39, 14.296], [-0.802, 3.999, 14.315], [-1.648, 2.799, 16.43], [-2.508, 5.191, 16.439], [-5.05, 5.19, 16.4], [0.892, 2.806, 16.43], [0.042, 5.2, 16.436], [-0.802, 7.593, 16.428], [-3.34, 7.592, 16.411], [2.575, 5.193, 16.44], [0.043, 1.607, 18.562], [-0.8, 4.0, 18.565], [-3.34, 3.991, 18.55], [-4.189, 6.383, 18.536], [1.737, 3.991, 18.564], [0.888, 6.383, 18.577], [-1.65, 6.394, 18.553], [-2.492, 8.786, 18.548], [-5.032, 5.198, 20.677], [0.893, 2.805, 20.686], [-1.645, 2.803, 20.702], [-2.5, 5.191, 20.674], [-3.338, 7.583, 20.683], [2.57, 5.189, 20.675], [0.028, 5.188, 20.713], [-0.798, 7.591, 20.685]]}}], "run_times": ["structure search with the learned potential PET-MAD (140 atoms): 537 s on 16 vCPUs (AMD EPYC).", "r²SCAN relaxation in our DFT code (140 atoms): 113 s on 16 vCPUs (AMD EPYC).", "r²SCAN single point in our DFT code (140 atoms): 480 s on 16 vCPUs (AMD EPYC)."]}